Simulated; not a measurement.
{"formula": "YCo4B4", "space_group": "P4_2/nmc", "property": "surface energy and work function", "of": {"face": "(0 0 1)", "terminations": ["2 Co, with 2 B at 0.18 Å beneath it as cut", "Y, with 2 Co at 0.93 Å beneath it as cut"]}, "method": {"name": "r²SCAN on a slab", "program": "dft", "known_error": "In our r²SCAN tests on four faces of Fe and Ni, work functions were 0.25 to 1.0 eV too low, and Fe's mean surface energy matched measurement; other magnets' are untested."}, "notes": ["The slab was started in the crystal's magnetic order, and no other was tried at the face.", "The surface stress is rough: in our test on one face of a metal, it went from 0.8 to 1.9 N/m with the mesh and the thickness.", "The moments are sizes, for each element's outermost atoms, however deep those lie. Each is within a sphere whose radius is about 0.4 of its atom's shortest bond, so a change in that bond at the face changes the value by that alone.", "The cut breaks 24.0 Y–B (2.80 to 2.92 Å), 24.0 Y–Co (2.82 to 2.97 Å), 16.0 Co–B (2.07 to 2.08 Å) and 16.0 Co–Co (2.54 to 2.55 Å) bonds per nm², for the two new faces together.", "The slab's two sides differ, so its energy and stress are their means, and any pair of numbers is in the order of the terminations.", "The slab is bare and stoichiometric. A learned potential (PET-OMat) chose its cut and starting positions, from which r²SCAN relaxed it, with its middle held. A reconstruction may have been missed, and no other thickness was tried.", "The remaining notes are on the crystal's structure and ground state.", "A real form can lie above another if it is made at high pressure or temperature. DFT can also misrank two forms, as r²SCAN puts rutile above anatase, and hcp Co above bcc.", "r²SCAN puts the magnetic metals Cr, Fe and Co too low in energy beside many of their compounds, so one that has been made can seem unstable, most of all where that element is among its competing phases.", "r²SCAN can give a metal moments that are too large, or that the real one lacks, and can choose the wrong order."], "caution": "Some of these results are doubtful; see the notes after them.", "values": {"mean_surface_energy_J_per_m2": 2.26, "work_function_eV": [4.68, 2.3], "mean_tensile_surface_stress_averaged_over_directions_N_per_m": 2.4, "outer_atoms_move_out_from_slab_middle_A": [{"Co": -0.16}, {"Y": -0.09}], "moment_within_spheres_of_topmost_atoms_μB": [{"Co": 1.07}, {"Co": 0.12}], "their_moment_within_spheres_in_the_crystal_μB": [{"Co": 0.59}, {"Co": 0.72}]}, "structure": {"origin_choice": 2, "cell": {"a": 4.995, "c": 6.929}, "sites": [["Y", "2a", 0.75, 0.25, 0.75], ["Co", "8g", 0.25, 0.5044, 0.6157], ["B", "8g", 0.25, 0.0743, 0.9098]], "relaxed_in": "r²SCAN", "starting_structure": "a calculated one from the Materials Project", "slab": {"atoms": 72, "thickness_A": 13.9, "surface_cell": {"a": 5.0, "b": 9.99, "gamma": 90.0}}}, "ground_state": {"method": "r²SCAN", "program": "dft", "energy_above_hull_meV_per_atom": 17, "magnetic_order": "antiferromagnetic", "kind_of_order_is_decided_in_this_method": false}, "notes_on_the_results": {"notes": ["Those differ slightly, which adds to the error of any difference between the runs, and can by itself fail a check.", "Another cut of this face gives 2.27 J/m², as the mean of its two sides.", "The remaining notes are on the crystal's structure and ground state.", "The crystal lies 17 meV per atom above another structure of this formula, one built by analogy with a form of SmCo₄B₄, in space group P4_2/n.", "The magnetic order is undecided, since the lowest states are too close to rank with confidence.", "In its magnetic order, a distortion strains the crystal by up to 0.5% and shifts atoms by up to 0.04 Å, which is averaged out in the structure that is given."]}, "run_times": {"this_property": ["The learned potential PET-OMat, first guess at the structure, which DFT may not use (36 atoms): 16 s on 4 vCPUs (AMD EPYC).", "The learned potential PET-OMat, screening and relaxations of candidate slabs, 5 runs: from 10 s (at most 96 atoms) to 3.8 min (at most 138 atoms, 4 faces) on 16 vCPUs (AMD EPYC), summing to 10 min.", "r²SCAN relaxation in a fixed cell, 4 runs (spin-polarised, cell with vacuum): from 4.1 min (72 atoms, 40 k-points, 6 steps) to 6.4 min (72 atoms, 32 k-points, 6 steps) on 16 vCPUs (AMD EPYC), summing to 20 min.", "r²SCAN single point, 8 runs (spin-polarised): from 96 s (36 atoms, 693 k-points) to 5.5 min (108 atoms, 49 k-points, cell with vacuum) on 16 vCPUs (AMD EPYC), summing to 27 min.", "r²SCAN relaxation in a fixed cell (72 atoms, 40 k-points, spin-polarised, cell with vacuum, 7 steps): 56 min on 16 vCPUs (AMD EPYC).", "Together these used 30 vCPU-hours.", "These runs were for 5 cuts of its faces together."]}}